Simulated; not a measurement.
{"formula": "OsP2", "space_group": "Pnnm", "property": "dielectric response", "method": {"name": "r²SCAN perturbation theory, at 0 K", "program": "dft"}, "notes": ["In our tests on crystals that have gaps under 1.5 eV and no Pb or Bi, the electronic permittivity was up to 40% off.", "The indices and the reflectance, at normal incidence, hold well below the gap and above the vibrations, and the polarisability is by Clausius and Mossotti's relation. A single permittivity is a mean over directions, and the single index and the reflectance follow from the mean electronic permittivity. The principal indices are listed lowest first, and the birefringence is their spread.", "Tensors have x along a and y in the plane of a and b, and a Born tensor is that of the atom at its site's listed position, with a row for each direction of the field.", "The listed frequencies are harmonic, at Γ and transverse, with each degenerate set given once. Stability away from Γ wasn't calculated.", "The values leave out spin–orbit coupling."], "caution": "Some of these results are doubtful; see the notes after them.", "values": {"static_permittivity": 27.5, "electronic_permittivity": 16.2, "ionic_permittivity": 11.3, "refractive_index": 4.02, "principal_refractive_indices": [3.774, 4.043, 4.239], "birefringence": 0.465, "reflectance_below_the_gap": 0.362, "electronic_polarisability_Å3_per_formula_unit": 8.84, "static_permittivity_tensor": [[25.8, 0, 0], [0, 25.3, 0], [0, 0, 31.3]], "electronic_permittivity_tensor": [[16.3, 0, 0], [0, 18.0, 0], [0, 0, 14.2]], "born_charges_e": [{"site": "Os", "mean": -6.29, "tensor": [[-6.46, -0.02, 0], [1.28, -5.57, 0], [0, 0, -6.83]]}, {"site": "P", "mean": 3.14, "tensor": [[3.23, 0.43, 0], [0.5, 2.78, 0], [0, 0, 3.41]]}], "infrared_active_frequencies_cm-1": [174, 179, 255, 285, 299, 361, 363], "permittivity_that_each_adds": [0.0, 0.03, 5.67, 1.36, 1.81, 1.32, 1.09], "other_optical_frequencies_cm-1": [157, 240, 280, 293, 450, 453, 499, 538], "highest_polar_longitudinal_frequency_cm-1": 421}, "structure": {"cell": {"a": 5.101, "b": 5.909, "c": 2.943}, "sites": [["Os", "2a", 0, 0, 0], ["P", "4g", 0.1633, 0.3729, 0]], "relaxed_in": "r²SCAN", "starting_structure": "a measured one from the Crystallography Open Database"}, "ground_state": {"method": "r²SCAN", "program": "dft", "energy_above_hull_meV_per_atom": 0, "magnetic_order": "none"}, "notes_on_the_results": {"notes": ["The k-mesh may be coarse for the vibrations. It wasn't refined further, since a small error in their forces would change the static permittivity by under 4%.", "The least direct gap is only 1.20 eV in r²SCAN, whose gaps are usually too narrow, so the electronic permittivity and the figures that grow with it may be too large. In our tests r²SCAN's ε∞ was 7% above measurement in GaAs, but 29% in Cu₂O, whose band edge has d states.", "Of the 11.3 that the ions add to the mean permittivity, 5.67 comes from the vibration at 255 cm⁻¹ (kinetic energy 75% P and 25% Os), 1.81 from that at 299 cm⁻¹ (84% P and 16% Os) and 1.36 from that at 285 cm⁻¹ (84% P and 16% Os). The polar vibrations' mean frequency, weighted by what each adds and taken over inverse squares, is 281 cm⁻¹.", "The lowest optical vibration's kinetic energy is 100% Os, and the highest one's 100% P.", "The structure's symmetry forbids piezoelectricity.", "The remaining notes are on the crystal's structure and ground state.", "At its size, the gap in r²SCAN is typically 20 to 40% too narrow, by our tests, and can be under half the real one."], "on_the_method": {"known_error": "In our tests against measurements, in r²SCAN, electronic permittivities over 5, in transition metals' compounds, were typically 16% too high (12 crystals), and static ones from 20 to 40 were 16% off (20, mostly measured at room temperature)."}}, "run_times": {"this_property": ["r²SCAN DFPT Γ-point phonons, permittivity and Born charges with their ground state (6 atoms, 270 k-points, further k-points of its own for the field's response): 26 s on 16 vCPUs (AMD EPYC)."]}}